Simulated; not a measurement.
{"formula": "Cu2MgSiTe4", "space_group": "I-42m", "property": "point defect", "of": {"defect": "Cu on Mg's site"}, "method": {"name": "DD-RSH-CAM supercell at one k-point, with the atoms held where r²SCAN+rVV10 left them after a search in PBEsol, and corrected for its size", "program": "VASP 6.6.1, with our DFT code for the band gap and the permittivities, and pydefect 0.10.1 for the correction", "known_error": "This sort of defect wasn't checked systematically, but donors' levels deeper than 0.1 eV were 0.4 eV from measured ones on average, and anion vacancies' 0.2 eV."}, "notes": ["Charges from +1 to −3 were calculated, in a supercell of 48 atoms whose images lie 11.3 Å apart. There, at one mean-value k-point, away from Γ, VASP relaxed 15 defect structures with PBEsol, and then, with r²SCAN+rVV10, the best at each charge that the defect held. A relaxation stops, often at its first step in the second functional, once it is predicted to gain under 4 meV more in the first or 8 meV in the second, and that gain is counted. One that runs out of steps may have up to 50 meV left. The size correction (after Kumagai and Oba) uses a static permittivity of 10.5 to 11.1 by axis.", "Where Cu has a partly filled d or f shell, its levels are less sure, since its structures and spins come from semilocal functionals, and a hybrid too can misplace such a shell.", "Only the nearest neighbours are listed, so longer bonds may be left out.", "The remaining notes are on the crystal's structure and ground state.", "r²SCAN+rVV10 puts Cu's and Ag's filled d levels too high, so such a compound's gap is typically 0.6 to 1.1 eV too narrow, and can close.", "With spin–orbit coupling a gap in r²SCAN+rVV10 is usually too narrow, so it needn't be nearer the real one than the gap without."], "caution": "Some of these results are doubtful; see the notes after them.", "structure": {"cell": {"a": 6.11, "c": 11.741}, "sites": [["Cu", "4d", 0, 0.5, 0.25], ["Mg", "2a", 0, 0, 0], ["Si", "2b", 0, 0, 0.5], ["Te", "8i", 0.232, 0.232, 0.3667]], "relaxed_in": "r²SCAN+rVV10", "starting_structure": "a calculated one, made by putting other elements into a structure from the Materials Project or the Crystallography Open Database and relaxing it with the learned potential PET-OMat"}, "values": {"host_band_gap_eV": 1.82, "stable_charges": [0, -1], "transition_levels": [{"charges": "0/-1", "above_valence_band_eV": null, "below_conduction_band_eV": null}]}, "ground_state": {"method": "r²SCAN+rVV10", "program": "our DFT code", "energy_above_hull_meV_per_atom": 25, "magnetic_order": "none"}, "notes_on_the_results": {"notes": ["VASP then ran DD-RSH-CAM on two of the defect's structures and on the perfect cell, with the atoms held. Those are the states that were stable in r²SCAN or might become so, with any other spin that lay lowest in PBEsol but that neither of the two could hold, and the hybrid hasn't tested any other charge. The valence-band top is the perfect cell's highest level, moved by r²SCAN's step from its k-point to the true top, and the gap of 1.8 eV is DD-RSH-CAM's by our DFT code. These values leave out spin–orbit coupling, which narrows the ground state's gap by 0.15 eV. DD-RSH-CAM's share of exact exchange falls from 100% at short range to 11% at long range, which is the inverse of the crystal's electronic permittivity, and is half way between at 0.4 Å. In our tests DD-RSH-CAM gives Cu₂O its measured gap, but makes those of CuCl, CuBr and CuI 0.5 to 0.8 eV too wide.", "A carrier is widely spread in the hybrid. In so small a cell its exchange with itself and the size correction then make its level too deep, so that isn't settled. In our tests such acceptors came out 0.15 to 0.35 eV deeper than measured.", "As the Fermi level rises through the gap, the defect's charge goes from 0 to −1. (0/−1) isn't settled, and came out 0.28 eV above the valence-band top and 1.55 eV below the conduction-band bottom. No positive state was found to be stable in the gap.", "Counting from the valence-band top, the study from r²SCAN+rVV10's energies, in HSE06's gap of 1.6 eV, has (0/−1) shallow, about 0.07 eV from the valence-band top by a hydrogen-like model.", "At a charge of −1, it has 4 Te at 2.61 Å, where Mg had 4 Te at 2.80 Å. At a charge of 0, with one unpaired electron, it has 4 Te at 2.56 to 2.59 Å, where Mg had 4 Te at 2.80 Å.", "At a charge of 0 a carrier has a wide orbital, which in so small a cell gains up to 0.18 eV too much by exchange with itself, so it may be bound that much less."]}, "run_times": {"this_property": ["Our DFT code, r²SCAN DFPT permittivity and Born charges with their ground state (8 atoms, 5×5×5 k-mesh, further k-points of its own for the field's response): 84 s on 4 vCPUs (AMD EPYC).", "Our DFT code, RPA@r²SCAN dielectric matrix at one q-point with its ground state (8 atoms, 4 k-points, 914 empty bands, 150 eV screening cutoff): 25 s on 16 vCPUs (AMD EPYC).", "Our DFT code, DD-RSH-CAM single point (8 atoms, 75 k-points): 53 s on 16 vCPUs (AMD EPYC).", "Our DFT code, DD-RSH-CAM's screened stand-in single point with band energies (8 atoms, 75 k-points, bands at 4 k-points): 91 s on 16 vCPUs (AMD EPYC).", "Our DFT code, r²SCAN single point, 2 runs (8 atoms): 13 s (75 k-points) and 15 s (200 k-points) on 4 vCPUs (Intel Xeon).", "Our DFT code, r²SCAN single point with band energies, 3 runs (8 atoms): from 6 s (75 k-points, bands at 14 k-points) to 10 s (75 k-points, bands at 49 k-points) on 4 vCPUs, summing to 24 s.", "Our DFT code, HSE06 single point with band energies (8 atoms, 75 k-points, bands at 4 k-points): 74 s on 16 vCPUs (AMD EPYC).", "Our DFT code, r²SCAN DFPT Γ-point phonons, permittivity and Born charges with their ground state (8 atoms, 5×5×5 k-mesh, further k-points of its own for the field's response): 60 s on 16 vCPUs (AMD EPYC).", "pydefect, finite-size charge corrections, 15 runs: 1 to 3 s each on 4 vCPUs (AMD EPYC), summing to 27 s.", "Its runs, timed or not, include those on the perfect crystal, and the semilocal search for the defect's structures."]}}